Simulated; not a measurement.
{"formula": "CaLa3Fe4O12", "space_group": "Pm", "property": "band gap", "method": {"name": "HSE06, without phonons or spin–orbit coupling", "program": "dft", "known_error": "In our tests HSE06 left no gap in two magnets that are measured to have one of about 1 eV or more."}, "notes": ["The calculation keeps the crystal's symmetry, so it could miss a gap that needs orbitals or charges to order, or atoms to pair.", "The remaining notes are on the crystal's structure and ground state.", "r²SCAN+U can choose the wrong magnetic order, or give one to a crystal that really has none."], "caution": "The crystal's structure or ground state is in some doubt; see the notes after the results.", "structure": {"cell": {"a": 5.494, "b": 7.836, "c": 5.514, "beta": 89.35}, "sites": [["Ca", "1a", 0.0026, 0, -0.0059], ["La", "1a", 0.487, 0, 0.5024], ["La", "1b", 0.4968, 0.5, 0.5621], ["La", "1b", 0.986, 0.5, 0.0605], ["Fe", "2c", 0.4921, 0.2444, 0.0316], ["Fe", "2c", 0.9921, 0.2453, 0.5317], ["O", "1a", 0.5747, 0, 0.0446], ["O", "1a", 0.9208, 0, 0.5572], ["O", "1b", 0.0609, 0.5, 0.5179], ["O", "1b", 0.4218, 0.5, 0.0262], ["O", "2c", 0.2086, 0.2072, 0.2475], ["O", "2c", 0.2768, 0.216, 0.7473], ["O", "2c", 0.7095, 0.2881, 0.3153], ["O", "2c", 0.7706, 0.2912, 0.8115]], "relaxed_in": "r²SCAN+U (U = 2.5 eV on Fe)", "starting_structure": "a calculated one from the Materials Project"}, "values": {"band_gap_eV": 0.0, "sizes_of_the_largest_moments_within_atomic_spheres_μB": {"Fe": 3.86}}, "ground_state": {"method": "r²SCAN+U", "program": "dft", "energy_above_hull_meV_per_atom": 10, "band_gap_eV": 0.0, "magnetic_order": "antiferromagnetic"}, "notes_on_the_results": {"notes": ["The remaining notes are on the crystal's structure and ground state.", "The ground state's Fermi level lies about 0.4 eV below a gap of about 1.6 eV, with 2 holes between them for every 40 atoms. A functional without exact exchange, or a high symmetry, can spread out a carrier that the real crystal traps.", "The crystal comes out as a metal with its U, which suits insulators: a U favours moments, and an order of charges or orbitals that would open a gap can be missed."]}, "run_times": {"this_property": ["HSE06 single point with band energies, 2 runs (40 atoms, 36 k-points, bands at 6 k-points, spin-polarised): 28 to 32 min each on 32 vCPUs (AMD EPYC).", "PBEsol+U single point, 2 runs (40 atoms, 8 k-points, spin-polarised): 18 to 20 s each on 4 vCPUs (AMD EPYC).", "PBEsol+U search for the lowest filling of the orbitals (40 atoms, 8 k-points, spin-polarised, light settings): 3.0 min on 4 vCPUs (AMD EPYC).", "Together these used 32 vCPU-hours."]}}